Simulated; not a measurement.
{"formula": "Tl3LaCe2Se6", "space_group": "C2/m", "property": "effective masses", "method": {"name": "r²SCAN+rVV10 without spin–orbit coupling or phonons, as the bare bands' conductivity masses, averaged over each edge's carriers at 300 K", "program": "The DFT code and BoltzTraP2 26.3.1"}, "notes": ["A carrier's mass is the harmonic mean over directions.", "The distance to the next band is the least at one k-point, among the states within 0.1 eV of the edge.", "The moments are held in their order, which a real crystal may have lost at 300 K. Another order, even of nearly the same energy, can halve or double a heavy mass.", "Values are capped at 50 mₑ. A heavier mass is only rough, and the interpolation's noise can make it far too light.", "Coordinates of k are in the reciprocal axes of the conventional cell.", "The remaining notes are on the crystal's structure and ground state.", "r²SCAN leaves the 4f electron of trivalent Ce at the Fermi level, which can make an insulator a metal. A partly filled 4f shell has several states in r²SCAN, and a calculation can end in one that is up to 0.1 eV per atom above the lowest.", "With spin–orbit coupling a gap in r²SCAN+rVV10 is usually too narrow, so it needn't be nearer the real one than the gap without.", "r²SCAN+rVV10 can choose the wrong magnetic order, or give one to a crystal that really has none."], "caution": "Some of these results are doubtful; see the notes after them.", "structure": {"cell": {"a": 7.539, "b": 13.059, "c": 8.018, "beta": 108.28}, "sites": [["Tl", "2a", 0, 0, 0], ["Tl", "4g", 0, 0.3337, 0], ["La", "2d", 0, 0.5, 0.5], ["Ce", "4h", 0, 0.1667, 0.5], ["Se", "4i", 0.2349, 0, 0.713], ["Se", "8j", 0.2394, 0.3319, 0.7138]], "relaxed_in": "r²SCAN+rVV10", "starting_structure": "a calculated one from the Alexandria database"}, "values": {"electron_mass_mₑ": 15, "electron_masses_by_direction_mₑ": {"at 3° from a": 11, "along b": 15, "at 3° from the normal to the ab plane": 22}, "electron_density_of_states_mass_mₑ": 17, "effective_density_of_conduction_states_at_300_K_per_cm3": 1.7e+21, "conduction_bottom_at": "zone-boundary point k = (0.5, 0.5, −0.5)", "distance_to_the_next_conduction_band_of_its_spin_eV": 0.0, "hole_mass_mₑ": "over 50", "hole_masses_by_direction_mₑ": {"at 7° from the normal to the bc plane": "over 50", "along b": "over 50", "at 7° from c": "over 50"}, "hole_density_of_states_mass_mₑ": 32, "effective_density_of_valence_states_at_300_K_per_cm3": 4.5e+21, "valence_top_at": "zone-boundary point k = (0, 0, 0.5)", "distance_to_the_next_valence_band_of_its_spin_eV": 0.63}, "ground_state": {"method": "r²SCAN+rVV10", "program": "dft", "energy_above_hull_meV_per_atom": 0, "magnetic_order": "antiferromagnetic"}, "notes_on_the_results": {"notes": ["Spin–orbit coupling, which is left out, takes much of r²SCAN+rVV10's gap, so the real masses may be far from these, and even several times lighter.", "The valence band comes within 0.02 eV of its top at the zone-boundary point k = (0.5, 0.5, −0.5) too.", "Holes, whose edge lies at the zone-boundary point k = (0, 0, 0.5): 1300 mₑ at 7° from the normal to the bc plane, 1500 along b and 3500 at 7° from c, with a harmonic mean of 1700. Their band comes within 0.02 eV of that edge at the zone-boundary point k = (0.5, 0.5, −0.5), where the gap counts as direct. Their density-of-states mass, with all bands and valleys, is 31.8 mₑ. At the edge's own wavevector, the next band of its spin lies 0.63 eV lower. Among the states within 0.1 eV of the edge, that vertical distance is no smaller.", "HSE06 puts a band edge in another valley, so the masses may differ from these.", "The gap of these bands, 1.01 eV, is well under HSE06's, 2.10, so their edges may be other states than the real ones, or have other shapes.", "The conduction band may be cerium's 4f, which r²SCAN misplaces.", "A check of the slopes at some points suggests that the interpolation makes the electrons about 11% too heavy.", "The remaining notes are on the crystal's structure and ground state.", "Beside the open 4f shell of trivalent Ce, the gap in r²SCAN+rVV10 usually opens at the 4f levels, and one of this size was typically a third of HSE06's in our tests."], "on_the_method": {"known_error": "We have no test on magnets or on bands as narrow as its electrons' and holes', whose masses depend strongly on the functional, and whose real carriers often hop as small polarons."}}, "run_times": {"this_property": ["r²SCAN+rVV10 single point with band energies, 5 runs (12 atoms, 108 k-points, spin-polarised): from 96 s (bands at 14 k-points) to 9.4 min (bands at 276 k-points) on 16 vCPUs, summing to 26 min.", "BoltzTraP2, band interpolation and Boltzmann transport (12 atoms, 14 bands, 305 irreducible k-points): 6 s on 4 vCPUs (AMD EPYC).", "Together these used 6.8 vCPU-hours."]}}